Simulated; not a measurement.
{"formula": "AgGaO2", "space_group": "R-3m", "property": "the elastic constants, and the bulk, shear and Young's moduli", "method": {"name": "small strains, starting from the crystal as relaxed in rVV10", "program": "VASP 6.6.1", "run_in": "rVV10", "as_run": ["VASP strained the relaxed crystal, in rVV10."], "in_general": "The cell is strained slightly along each independent direction, its atoms are relaxed, and the elastic constants are read from the stresses, in the ground state's own method and magnetic order. The moduli are Hill's means for a dense polycrystal at 0 K. They say how a perfect crystal gives at first, and nothing of when it yields or breaks. Our DFT code, VASP or ABINIT gives the forces and stresses, and our own scripts fit the constants to them. Outside our DFT code they also relax the atoms, and they correct VASP's stress for its cutoff."}, "notes": ["VASP strained the relaxed crystal, in rVV10."], "caution": "Some of these results are doubtful; see the notes after them.", "structure": {"cell": {"a": 3.047, "c": 18.88}, "sites": [["Ag", "3a", 0, 0, 0], ["Ga", "3b", 0, 0, 0.5], ["O", "6c", 0, 0, 0.1127]], "relaxed_in": "rVV10", "starting_structure": "a calculated one from the Open Quantum Materials Database"}, "values": {"bulk_modulus_in_GPa": 137, "shear_modulus_in_GPa": 45, "Young's_modulus_in_GPa": 122}, "notes_on_the_results": {"notes": ["Elastic constants in GPa (atoms relaxed under strains of about 1%, x along a and y in the plane of a and b): C₁₁ = 221, C₁₂ = 81.2, C₁₃ = 69.4, C₃₃ = 386, C₄₄ = 15.6, C₁₄ = 3.4.", "A polycrystal, by Hill's mean: bulk modulus 137 GPa, shear modulus 45.3 GPa, Young's modulus 122 GPa, Poisson's ratio 0.35. The crystal is so anisotropic that the mean is only a rough guide, since Reuss's and Voigt's bounds put the shear modulus between 30.0 and 60.6 GPa."]}, "run_times": {"this_calculation": ["The learned potential PET-OMat, finite-difference Hessian to precondition DFT's relaxation, 4 runs (4 atoms): 11 to 13 s each on 4 vCPUs (AMD EPYC), summing to 47 s.", "VASP, rVV10 relaxation in a fixed cell for the elastic constants, 4 runs (4 atoms, 24×24×24 k-mesh, 3 steps): 52 to 90 min each on 16 vCPUs, summing to 5.1 h.", "Together these used 81 vCPU-hours."]}}